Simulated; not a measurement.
{"formula": "Y5Co2", "space_group": "C2/c", "property": "orbital make-up of the electronic states", "method": {"name": "r²SCAN, with Löwdin's projections of the states", "program": "our DFT code", "known_error": "In our tests on 61 crystals, our DFT code and VASP agreed within 0.05 eV on a centre and 1 point on a share nine times in ten, but another choice of orbitals often changes a share by 10 to 60% of itself, and typically moves a centre by 0.1 eV, or by 0.3 for an early metal's d and 0.7 for a metal's p."}, "notes": ["Our DFT code projects the states on free atoms' orbitals, made orthogonal by Löwdin's method, and our own script averages over energy, so counts and shares are approximate.", "A shell's centre is the mean energy of the middle 80% of its filled states, over all its element's atoms, and its marks are the means around their 10% and 90% points. Its count includes its share of the bonds, so a formally empty shell has one too.", "Energies are from the Fermi level, and states are counted down to −12 eV, or −17 for Y 4d. A shell may have gaps between its marks, so its centre is a mean and needn't be a level. Weight in a distant band can pull a mark far out, and the centre too.", "Densities of states are of both spins, and are converged to about 5%, except beside narrow peaks and in dips. Those at the Fermi level are averaged over about 0.1 eV, so beside a steep edge they take in its tail.", "The rest of the states lies in shells that aren't named, such as most elements' outer s, or in no orbital, as between the atoms. Most metals' empty p shells aren't projected on, so their neighbours' counts and shares take in part of that weight.", "The d shell of Y is wide enough to take in part of the neighbours' states, so its weight in the filled states and at the Fermi level can be too high.", "The remaining notes are on the crystal's structure and ground state.", "r²SCAN puts the magnetic metals Cr, Fe and Co too low in energy beside many of their compounds, so one that has been made can seem unstable, most of all where that element is among its competing phases.", "r²SCAN can give a metal moments that are too large, or that the real one lacks, and can choose the wrong order."], "values": {"filled_shells": {"Y 4d": {"electrons_per_atom": 2.1, "centre_eV": -1.39, "lower_mark_eV": -2.7, "upper_mark_eV": -0.2}, "Co 3d": {"electrons_per_atom": 8.0, "centre_eV": -1.64, "lower_mark_eV": -2.3, "upper_mark_eV": -0.8}}, "states_at_the_fermi_level_per_eV_per_atom": 0.94, "mean_states_per_eV_per_atom_in_ranges_from_the_fermi_level": {"−1.5 to 0 eV": 1.33, "−0.3 to 0 eV": 1.0, "0 to 0.3 eV": 1.0, "0 to 1.5 eV": 1.08}, "shares_at_the_fermi_level_percent": {"Y 4d": 71, "Co 3d": 13, "the rest": 16}, "states_at_the_fermi_level_per_eV_per_atom_of_its_element": {"Y 4d": 0.93, "Co 3d": 0.43}}, "structure": {"cell": {"a": 15.989, "b": 6.416, "c": 6.98, "beta": 96.52}, "sites": [["Y", "4e", 0, 0.0676, 0.25], ["Y", "8f", 0.0943, 0.3907, 0.9122], ["Y", "8f", 0.2156, 0.068, 0.3157], ["Co", "8f", 0.1121, 0.2166, 0.5734]], "relaxed_in": "r²SCAN", "starting_structure": "a calculated one from the Open Quantum Materials Database"}, "ground_state": {"method": "r²SCAN", "program": "our DFT code", "energy_above_hull_meV_per_atom": 34, "magnetic_order": "antiferromagnetic"}, "notes_on_the_results": {"notes": ["Within 1.5 eV of the Fermi level the density of states, per eV and atom and averaged over about 0.1 eV, is highest (2.12) at −1.15 eV. It stays above half of that from −2.53 to −0.83 eV, which reaches beyond those 1.5 eV. Within 1.5 eV of the Fermi level it is lowest (0.60) at −0.65 eV."]}, "run_times": {"this_property": ["Our DFT code, r²SCAN single point with density of states, 2 runs (14 atoms, 180 k-points, 1,210-point k-mesh for the density of states, spin-polarised): 7.3 to 8.6 min each on 16 vCPUs (AMD EPYC)."]}}